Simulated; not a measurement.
{"formula": "C14H15N5O6", "space_group": "Pc", "property": "electric field gradients and quadrupole couplings", "method": {"name": "r²SCAN+rVV10", "program": "dft", "known_error": "In our tests on 74 crystals, 83 quadrupole couplings of various elements lay typically 10% from the measured ones, and within 25% four times in five, though small ones can be far off."}, "notes": ["The gradients are for atoms at rest. Vzz is the tensor's principal value of largest size. A coupling is the size of eQVzz/h, for the isotope's tabulated quadrupole moment Q (Stone, IAEA, INDC(NDS)-0833, 2021). A site's number counts its element's sites in the structure's order.", "Our tests had no ²H, and no ¹⁴N in a molecule. Where water or a CH₃, NH₃ or NH₄ group turns, a measured coupling is an average, and can be far smaller."], "caution": "Some of these results are doubtful; see the notes after them.", "values": {"sites": {"C1": {"Vzz_1e21_V_per_m2": 2.98, "asymmetry": 0.18}, "C2": {"Vzz_1e21_V_per_m2": 3.09, "asymmetry": 0.23}, "C3": {"Vzz_1e21_V_per_m2": 3.66, "asymmetry": 0.04}, "C4": {"Vzz_1e21_V_per_m2": 0.78, "asymmetry": 0.46}, "C5": {"Vzz_1e21_V_per_m2": 2.95, "asymmetry": 0.37}, "C6": {"Vzz_1e21_V_per_m2": 3.29, "asymmetry": 0.21}, "C7": {"Vzz_1e21_V_per_m2": 2.06, "asymmetry": 0.29}, "C8": {"Vzz_1e21_V_per_m2": -3.66, "asymmetry": 0.59}, "C9": {"Vzz_1e21_V_per_m2": 1.81, "asymmetry": 0.89}, "C10": {"Vzz_1e21_V_per_m2": 2.26, "asymmetry": 0.76}, "C11": {"Vzz_1e21_V_per_m2": 3.25, "asymmetry": 0.33}, "C12": {"Vzz_1e21_V_per_m2": 3.68, "asymmetry": 0.45}, "C13": {"Vzz_1e21_V_per_m2": 2.96, "asymmetry": 0.73}, "C14": {"Vzz_1e21_V_per_m2": 2.66, "asymmetry": 0.63}, "H1": {"Vzz_1e21_V_per_m2": 2.9, "asymmetry": 0.05, "isotope": "2H", "quadrupole_coupling_size_MHz": 0.2, "highest_NQR_line_MHz": 0.153}, "H2": {"Vzz_1e21_V_per_m2": 2.81, "asymmetry": 0.03, "isotope": "2H", "quadrupole_coupling_size_MHz": 0.194, "highest_NQR_line_MHz": 0.147}, "H3": {"Vzz_1e21_V_per_m2": 2.73, "asymmetry": 0.05, "isotope": "2H", "quadrupole_coupling_size_MHz": 0.188, "highest_NQR_line_MHz": 0.143}, "H4": {"Vzz_1e21_V_per_m2": 2.81, "asymmetry": 0.04, "isotope": "2H", "quadrupole_coupling_size_MHz": 0.194, "highest_NQR_line_MHz": 0.147}, "H5": {"Vzz_1e21_V_per_m2": 2.77, "asymmetry": 0.02, "isotope": "2H", "quadrupole_coupling_size_MHz": 0.192, "highest_NQR_line_MHz": 0.145}, "H6": {"Vzz_1e21_V_per_m2": 2.94, "asymmetry": 0.02, "isotope": "2H", "quadrupole_coupling_size_MHz": 0.203, "highest_NQR_line_MHz": 0.153}, "H7": {"Vzz_1e21_V_per_m2": 2.92, "asymmetry": 0.04, "isotope": "2H", "quadrupole_coupling_size_MHz": 0.202, "highest_NQR_line_MHz": 0.153}, "H8": {"Vzz_1e21_V_per_m2": 2.57, "asymmetry": 0.11, "isotope": "2H", "quadrupole_coupling_size_MHz": 0.177, "highest_NQR_line_MHz": 0.138}, "H9": {"Vzz_1e21_V_per_m2": 2.62, "asymmetry": 0.07, "isotope": "2H", "quadrupole_coupling_size_MHz": 0.181, "highest_NQR_line_MHz": 0.139}, "H10": {"Vzz_1e21_V_per_m2": 2.41, "asymmetry": 0.08, "isotope": "2H", "quadrupole_coupling_size_MHz": 0.166, "highest_NQR_line_MHz": 0.128}, "H11": {"Vzz_1e21_V_per_m2": 2.03, "asymmetry": 0.23, "isotope": "2H", "quadrupole_coupling_size_MHz": 0.14, "highest_NQR_line_MHz": 0.113}, "H12": {"Vzz_1e21_V_per_m2": 3.64, "asymmetry": 0.13, "isotope": "2H", "quadrupole_coupling_size_MHz": 0.252, "highest_NQR_line_MHz": 0.197}, "H13": {"Vzz_1e21_V_per_m2": 2.63, "asymmetry": 0.17, "isotope": "2H", "quadrupole_coupling_size_MHz": 0.181, "highest_NQR_line_MHz": 0.144}, "H14": {"Vzz_1e21_V_per_m2": 2.71, "asymmetry": 0.08, "isotope": "2H", "quadrupole_coupling_size_MHz": 0.188, "highest_NQR_line_MHz": 0.144}, "H15": {"Vzz_1e21_V_per_m2": 2.79, "asymmetry": 0.08, "isotope": "2H", "quadrupole_coupling_size_MHz": 0.193, "highest_NQR_line_MHz": 0.148}, "O1": {"Vzz_1e21_V_per_m2": -21.0, "asymmetry": 0.88, "isotope": "17O", "quadrupole_coupling_size_MHz": 13.0, "highest_NQR_line_MHz": 3.5}, "O2": {"Vzz_1e21_V_per_m2": -21.3, "asymmetry": 0.84, "isotope": "17O", "quadrupole_coupling_size_MHz": 13.2, "highest_NQR_line_MHz": 3.58}, "O3": {"Vzz_1e21_V_per_m2": 14.3, "asymmetry": 0.22, "isotope": "17O", "quadrupole_coupling_size_MHz": 8.85, "highest_NQR_line_MHz": 2.63}, "O4": {"Vzz_1e21_V_per_m2": -13.8, "asymmetry": 0.35, "isotope": "17O", "quadrupole_coupling_size_MHz": 8.57, "highest_NQR_line_MHz": 2.51}, "O5": {"Vzz_1e21_V_per_m2": -14.2, "asymmetry": 0.23, "isotope": "17O", "quadrupole_coupling_size_MHz": 8.79, "highest_NQR_line_MHz": 2.61}, "O6": {"Vzz_1e21_V_per_m2": -12.9, "asymmetry": 0.8, "isotope": "17O", "quadrupole_coupling_size_MHz": 8.0, "highest_NQR_line_MHz": 2.19}, "N1": {"Vzz_1e21_V_per_m2": 1.47, "asymmetry": 0.7, "Vzz_axis": "at 26° to its shortest bond (to O)", "isotope": "14N", "quadrupole_coupling_size_MHz": 0.725, "highest_NQR_line_MHz": 0.671}, "N2": {"Vzz_1e21_V_per_m2": -11.2, "asymmetry": 0.26, "Vzz_axis": "at 43° to its shortest bond (to C)", "isotope": "14N", "quadrupole_coupling_size_MHz": 5.52, "highest_NQR_line_MHz": 4.5}, "N3": {"Vzz_1e21_V_per_m2": -9.56, "asymmetry": 0.41, "Vzz_axis": "at 89° to its shortest bond (to N)", "isotope": "14N", "quadrupole_coupling_size_MHz": 4.72, "highest_NQR_line_MHz": 4.03}, "N4": {"Vzz_1e21_V_per_m2": -5.04, "asymmetry": 0.65, "Vzz_axis": "at 87° to the line to its nearest atom, an H", "isotope": "14N", "quadrupole_coupling_size_MHz": 2.49, "highest_NQR_line_MHz": 2.27}, "N5": {"Vzz_1e21_V_per_m2": -8.71, "asymmetry": 0.28, "Vzz_axis": "at 59° to its shortest bond (to C)", "isotope": "14N", "quadrupole_coupling_size_MHz": 4.31, "highest_NQR_line_MHz": 3.53}}}, "structure": {"cell": {"a": 15.222, "b": 6.347, "c": 8.165, "beta": 106.33}, "sites": [["C", "2a", 0, 0.0217, 0], ["C", "2a", 0.0244, 0.3609, 0.8891], ["C", "2a", 0.0521, 0.153, 0.9287], ["C", "2a", 0.0823, 0.5133, 0.8256], ["C", "2a", 0.3055, 0.399, 0.1358], ["C", "2a", 0.3079, 0.1832, 0.1387], ["C", "2a", 0.3693, 0.4596, 0.0496], ["C", "2a", 0.4063, 0.2757, 0.0069], ["C", "2a", 0.476, 0.2438, 0.9238], ["C", "2a", 0.6006, 0.1714, 0.3107], ["C", "2a", 0.6195, 0.1917, 0.7685], ["C", "2a", 0.6872, 0.0599, 0.7087], ["C", "2a", 0.9207, 0.1004, 0.0296], ["C", "2a", 0.9425, 0.4229, 0.9191], ["H", "2a", 0.0211, 0.1392, 0.5345], ["H", "2a", 0.043, 0.3525, 0.2606], ["H", "2a", 0.114, 0.0949, 0.9029], ["H", "2a", 0.1156, 0.437, 0.739], ["H", "2a", 0.1371, 0.4237, 0.4314], ["H", "2a", 0.2636, 0.4977, 0.1901], ["H", "2a", 0.3866, 0.3819, 0.5219], ["H", "2a", 0.5051, 0.3848, 0.8837], ["H", "2a", 0.5755, 0.2795, 0.6609], ["H", "2a", 0.6542, 0.3028, 0.8689], ["H", "2a", 0.7059, 0.2721, 0.1987], ["H", "2a", 0.7534, 0.4071, 0.6151], ["H", "2a", 0.8041, 0.3968, 0.0567], ["H", "2a", 0.8783, 0.0047, 0.0874], ["H", "2a", 0.9161, 0.4188, 0.3862], ["O", "2a", 0.2079, 0.116, 0.2883], ["O", "2a", 0.2668, 0.1502, 0.6856], ["O", "2a", 0.3682, 0.105, 0.0609], ["O", "2a", 0.571, 0.3355, 0.349], ["O", "2a", 0.7444, 0.1246, 0.6419], ["O", "2a", 0.7509, 0.4408, 0.0981], ["N", "2a", 0.2582, 0.0404, 0.208], ["N", "2a", 0.502, 0.0538, 0.9044], ["N", "2a", 0.5691, 0.9702, 0.3306], ["N", "2a", 0.672, 0.1458, 0.2387], ["N", "2a", 0.8922, 0.2977, 0.9885]], "relaxed_in": "r²SCAN+rVV10", "starting_structure": "a measured one from the Crystallography Open Database"}, "ground_state": {"method": "r²SCAN+rVV10", "program": "dft", "energy_above_hull_meV_per_atom": 324, "magnetic_order": "none"}, "notes_on_the_results": {"notes": ["By Löwdin's projections, N2's p orbital along the axis of Vzz holds 1.58 electrons, and the two across it 1.08 each on average; N3's p orbital along the axis of Vzz holds 1.56 electrons, and the two across it 1.13 each on average; N5's p orbital along the axis of Vzz holds 1.57 electrons, and the two across it 1.16 each on average. These counts move charge from anions to cations, so they compare only between sites with like neighbours, and to about 0.03 electron. In our tests such counts followed large changes of a gradient, but not always those of about 10%.", "Where the asymmetry is near 1, Vzz's sign and axis say little.", "The remaining notes are on the crystal's structure and ground state.", "Its volume ends 5% smaller than in the measured structure from which it began. The calculation leaves out thermal and zero-point expansion.", "In our tests on crystals of molecules, so narrow a gap in r²SCAN+rVV10 was typically 25 to 40% narrower than HSE06's, which may itself be too narrow."]}, "run_times": {"this_property": ["r²SCAN+rVV10 single point with electric field gradients (80 atoms, 60 k-points): 63 s on 16 vCPUs (Intel Xeon).", "r²SCAN+rVV10 single point (80 atoms, 60 k-points): 1.8 min on 16 vCPUs (Intel Xeon).", "Together these used 46 vCPU-minutes."]}}